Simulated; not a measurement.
{"formula": "CsAgCeBr6", "space_group": "P-31c", "property": "spin–orbit splittings at the band edges", "method": {"name": "r²SCAN with spin–orbit coupling", "program": "dft", "known_error": "In our tests on 11 semiconductors with no atom heavier than tellurium, r²SCAN's split-off energies were typically 5% under the measured ones (in Carrier and Wei, arXiv:cond-mat/0403409), while its gaps are usually too narrow, and its spin splittings have had only one test against measurement (Sakano et al., arXiv:1205.3005)."}, "notes": ["The bands, and so the gap, were made self-consistent with spin–orbit coupling, with no atom moved.", "The crystal has an inversion, which with time reversal keeps every level twofold, so no band's spins are split.", "The remaining notes are on the crystal's structure and ground state.", "r²SCAN leaves the 4f electron of trivalent Ce at the Fermi level, which can make an insulator a metal. A partly filled 4f shell has several states in r²SCAN, and a calculation can end in one that is up to 0.1 eV per atom above the lowest.", "r²SCAN+rVV10 puts Cu's and Ag's filled d levels too high, so such a compound's gap is typically 1 to 2 eV too narrow, and can close."], "caution": "The crystal's structure or ground state is in some doubt; see the notes after the results.", "values": {"r²SCAN_gap_without_the_coupling_eV": 0.73, "r²SCAN_gap_with_the_coupling_eV": 0.63, "valence_top_at": "Γ", "conduction_bottom_at": "Γ", "valence_spin_splitting_meV": 0, "valence_spin_splitting_coefficient_α_eV_Å": 0, "conduction_spin_splitting_meV": 0, "conduction_spin_splitting_coefficient_α_eV_Å": 0}, "structure": {"cell": {"a": 7.044, "c": 16.837}, "sites": [["Cs", "2b", 0, 0, 0], ["Ag", "2c", "1/3", "2/3", 0.25], ["Ce", "2d", "2/3", "1/3", 0.25], ["Br", "12i", 0.0055, 0.3538, 0.6522]], "relaxed_in": "r²SCAN+rVV10", "starting_structure": "a calculated one from the Alexandria database"}, "ground_state": {"method": "r²SCAN+rVV10", "program": "dft", "energy_above_hull_meV_per_atom": 62, "magnetic_order": "none"}, "notes_on_the_results": {"notes": ["Without the coupling, neither edge is a threefold level that lies clear of the other bands, so no split-off energy is given.", "The remaining notes are on the crystal's structure and ground state.", "Its Ce comes out tetravalent, with no moment, which is doubtful in a compound without N, O, F or Cl: in our tests Ce was trivalent in all 30 such compounds that had a gap and a measured structure, though most of their formulas ask for that. So the real crystal, if it exists, may have moments on Ce, and then a narrower gap or none, whatever the method's usual error."]}, "run_times": {"this_property": ["r²SCAN single point, 2 runs (18 atoms): 20 s (32 k-points) and 41 s (75 k-points) on 4 vCPUs (Intel Xeon).", "r²SCAN single point with band energies, 3 runs (18 atoms, 48 k-points): from 9 s (bands at 37 k-points) to 16 s (bands at 25 k-points) on 16 vCPUs, summing to 39 s.", "r²SCAN+SOC single point with band energies (18 atoms, 32 k-points, with a search for the band edges over many further k-points): 11 s on 16 vCPUs (AMD EPYC).", "Together these used 17 vCPU-minutes."]}}